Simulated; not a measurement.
{"guest": "Sn", "face": "NiSi(010)", "about": "Sn in place of Si, from the face inwards. That bears on whether it gathers at the face of a growing film of NiSi, or is buried in it. The face was cut from the crystal with a = 5.16, b = 3.36, c = 5.60 Å, with Ni and Si outermost.", "method": "Plane-wave PAW DFT in VASP 6.6.1, with its usual datasets at 450 eV. rev-vdW-DF2 made the structures, from the proposals of the learned potential PET-MAD. RPBE, BEEF-vdW and r²SCAN+rVV10 are single points on those, with all lengths scaled to each one's own lattice. The face is an ideal one, in a small cell with no other defect, and energies are electronic unless they say otherwise. The slab is Ni28Si28, 10.0 Å thick with its lowest 16 atoms held, in a cell of 0.58 nm² by 23.6 Å. Its k-mesh is 3×3 for structures and 5×5 for energies, which are extrapolated from a Gaussian smearing of 0.2 eV, and have a dipole correction. The slab's runs have no spin, and each state was tested for a magnet from one start in rev-vdW-DF2. Against rev-vdW-DF2's, lengths are +1.0% in RPBE, +0.5% in BEEF-vdW, -0.8% in r²SCAN+rVV10. The guest is counted from solid α-Sn, and the atom that it replaces from solid Si, which needn't be in equilibrium with this compound.", "search": "One Si atom was replaced in each of 4 of its planes. At each site, PET-MAD relaxed 32 starts up to 1.5 Å off the site, and DFT the lowest one or two that stayed within 2.4 Å of it and left the other atoms on theirs. Any structure in which whole planes of the film had slid was set aside, even if lower, since these values are for the unfaulted film. The guest may be lower between the atoms, on top of the face, or where a neighbour has filled the site, none of which is sought here, and nor is any barrier.", "known_errors": ["Our check against measurements, mostly quoted ones, had only lone atoms in pure metals, with no halogen and only two on a lattice site. It added the interstitials' zero-point energies. For the deepest H's energy against the enthalpy of solution in the bulk, in 14 cases (H), rev-vdW-DF2 was off by a mean 0.11 eV (24% of their mean size), and by 21% in the changes between them, which met our mark. The first figure is 42% in RPBE, 52% in BEEF-vdW and 23% in r²SCAN+rVV10. For the face's state against the deepest, beside the enthalpy of segregation, in 15 cases (C, S, Si and H), rev-vdW-DF2 was off by a mean 0.29 eV (23% of their mean size), and by 56% in the changes between them, which missed our mark. The first figure is 25% in RPBE, 25% in BEEF-vdW and 30% in r²SCAN+rVV10. Those on a lattice site were off by 0.70 eV (50%) and 0.75 eV (79%), against measurements that we had marked beforehand as weak.", "In random samples, the differences between a case's states and tops moved by a mean 0.01 eV (1% of their mean size) and at most 0.10 eV, in 174 cases, with two more k-points each way in rev-vdW-DF2. Lone atoms' formation energies then moved by a mean 0.01 eV (1% of their mean size) and at most 0.14 eV, in 171 cases. The Bader charges' grid wasn't tested.", "Our DFT code, a second code with its own datasets, differed on the energies between states and tops by a mean 0.02 eV (1% of their mean size) and at most 0.14 eV, in 122 cases, and in r²SCAN+rVV10 by a mean 0.02 eV (1% of their mean size) and at most 0.15 eV, in 122 cases. It didn't repeat the formation energies.", "On lattice sites, a larger slab moved those differences in rev-vdW-DF2 by a mean 0.11 eV (13% of their mean size) and at most 0.53 eV, in 18 cases, and the formation energies by a mean 0.09 eV (5% of their mean size) and at most 0.59 eV, in 20 cases.", "Between the atoms, a larger slab moved those differences in rev-vdW-DF2 by a mean 0.08 eV (4% of their mean size) and at most 0.37 eV, in 9 cases, and the formation energies by a mean 0.05 eV (4% of their mean size) and at most 0.20 eV, in 9 cases.", "With three times the starts, on the same potential, 1 of 119 states and 1 of 15 tops were new or over 0.05 eV lower."], "sites": [{"site_under_the_outermost_atoms_Å": 0.0, "the_guest_lies": "in the site", "formation_energy_eV": {"rev-vdW-DF2": -0.49, "RPBE": -0.43, "BEEF-vdW": -0.55, "r²SCAN+rVV10": -0.48, "range": "0.12 eV, 25% of their mean size", "signs": "agree"}, "energy_over_that_at_5.0_Å_eV": {"rev-vdW-DF2": -1.8, "RPBE": -1.83, "BEEF-vdW": -1.94, "r²SCAN+rVV10": -1.89, "range": "0.14 eV, 8% of their mean size", "signs": "agree"}, "in_rev-vdW-DF2": {"move_off_the_site_Å": 0.71, "height_over_the_clean_face's_outermost_atoms_Å": 0.63, "nearest_neighbours_Å": {"Ni": [2.63, 2.71, 2.72, 2.84], "Si": [3.07, 3.11, 3.13]}, "bader_charge_e": 0.33, "largest_move_of_a_film_atom_Å": 0.09, "it_and_its_neighbours_Å": "Sn 0.00 0.00 0.63; Ni -2.53 -0.06 -0.07; Ni -1.25 2.30 -0.07; Ni 1.41 0.02 -1.70; Ni -0.87 -1.42 -1.68; Si 0.35 2.08 -1.61; Si -0.53 -3.00 -0.01; Si 2.97 0.77 0.00"}}, {"site_under_the_outermost_atoms_Å": 1.6, "the_guest_lies": "in the site", "formation_energy_eV": {"rev-vdW-DF2": 1.29, "RPBE": 1.38, "BEEF-vdW": 1.32, "r²SCAN+rVV10": 1.42, "range": "0.13 eV, 10% of their mean size", "signs": "agree"}, "energy_over_that_at_5.0_Å_eV": {"rev-vdW-DF2": -0.01, "RPBE": -0.03, "BEEF-vdW": -0.07, "r²SCAN+rVV10": 0.0, "range": "0.07 eV, of values near zero", "signs": "too near zero to tell"}, "in_rev-vdW-DF2": {"move_off_the_site_Å": 0.21, "height_over_the_clean_face's_outermost_atoms_Å": -1.47, "nearest_neighbours_Å": {"Ni": [2.46, 2.46, 2.47, 2.53, 2.55, 2.56], "Si": [2.78, 2.87]}, "bader_charge_e": 0.56, "largest_move_of_a_film_atom_Å": 0.38, "it_and_its_neighbours_Å": "Sn 0.00 0.00 -1.47; Ni 0.13 -1.80 0.20; Ni 1.58 0.90 0.19; Ni -0.11 2.47 -1.55; Ni 0.13 -1.61 -3.42; Ni 1.44 0.86 -3.40; Ni -2.41 0.86 -1.55; Si -2.12 -0.76 0.15; Si -2.12 -0.70 -3.28"}}, {"site_under_the_outermost_atoms_Å": 3.3, "the_guest_lies": "in the site", "formation_energy_eV": {"rev-vdW-DF2": 1.2, "RPBE": 1.29, "BEEF-vdW": 1.27, "r²SCAN+rVV10": 1.29, "range": "0.09 eV, 7% of their mean size", "signs": "agree"}, "energy_over_that_at_5.0_Å_eV": {"rev-vdW-DF2": -0.11, "RPBE": -0.12, "BEEF-vdW": -0.12, "r²SCAN+rVV10": -0.12, "range": "0.01 eV, 9% of their mean size", "signs": "agree"}, "in_rev-vdW-DF2": {"move_off_the_site_Å": 0.14, "height_over_the_clean_face's_outermost_atoms_Å": -3.21, "nearest_neighbours_Å": {"Ni": [2.46, 2.48, 2.49, 2.52, 2.53, 2.55], "Si": [2.82, 2.82]}, "bader_charge_e": 0.55, "largest_move_of_a_film_atom_Å": 0.3, "it_and_its_neighbours_Å": "Sn 0.00 0.00 -3.21; Ni -2.46 -0.13 -3.29; Ni 1.66 -0.02 -1.36; Ni 1.64 -0.03 -5.08; Ni -0.71 -1.61 -1.40; Ni -0.72 -1.56 -5.06; Ni -1.07 2.31 -3.28; Si 0.54 2.19 -1.51; Si 0.54 2.14 -4.97"}}, {"site_under_the_outermost_atoms_Å": 5.0, "the_guest_lies": "in the site", "formation_energy_eV": {"rev-vdW-DF2": 1.31, "RPBE": 1.4, "BEEF-vdW": 1.39, "r²SCAN+rVV10": 1.41, "range": "0.10 eV, 7% of their mean size", "signs": "agree"}, "in_rev-vdW-DF2": {"move_off_the_site_Å": 0.13, "height_over_the_clean_face's_outermost_atoms_Å": -4.89, "nearest_neighbours_Å": {"Ni": [2.46, 2.46, 2.47, 2.51, 2.51, 2.53], "Si": [2.8, 2.82]}, "bader_charge_e": 0.55, "largest_move_of_a_film_atom_Å": 0.28, "it_and_its_neighbours_Å": "Sn 0.00 0.00 -4.89; Ni -0.05 2.46 -4.92; Ni 0.20 -1.64 -6.71; Ni 0.20 -1.66 -3.07; Ni 1.51 0.85 -6.69; Ni 1.53 0.85 -3.09; Ni -2.37 0.88 -4.92; Si -2.10 -0.72 -3.17; Si -2.08 -0.72 -6.65"}}], "doubts": ["Some of these results are doubtful; see the notes after them."], "notes_on_the_results": {"doubts": ["The state at 1.6 Å isn't the lowest that was found. A structure with one of the film's atoms moved by over 1.5 Å lies 0.78 eV lower, in rev-vdW-DF2 on the structures' mesh, and such structures weren't sought for themselves."]}, "run_times": ["rev-vdW-DF2 single points on a crystal at several volumes in VASP, 3 runs (2 to 8 atoms): 395 to 1,259 s each on 16 vCPUs (AMD EPYC).", "RPBE single points on a crystal at several volumes in VASP, 3 runs (2 to 8 atoms): 23 to 200 s each on 16 vCPUs (AMD EPYC, Intel Xeon).", "BEEF-vdW single points on a crystal at several volumes in VASP, 3 runs (2 to 8 atoms): 395 to 592 s each on 16 vCPUs (AMD EPYC, Intel Xeon).", "r²SCAN+rVV10 single points on a crystal at several volumes in VASP, 3 runs (2 to 8 atoms): 303 to 719 s each on 16 vCPUs (AMD EPYC).", "a search with the learned potential PET-MAD, 5 runs (56 atoms): 50 to 62 s each on 16 vCPUs (AMD EPYC, Intel Xeon).", "rev-vdW-DF2 relaxation of a slab in VASP, with the learned potential PET-MAD choosing the steps, 7 runs (56 atoms): 313 to 666 s each on 16 vCPUs (AMD EPYC, Intel Xeon).", "rev-vdW-DF2 single point on a slab in VASP, with Bader's charges by critic2, 5 runs (56 atoms): 396 to 592 s each on 16 vCPUs (AMD EPYC, Intel Xeon).", "RPBE, BEEF-vdW and r²SCAN+rVV10 single points on a slab in VASP, 5 runs (56 atoms): 1,999 to 3,141 s each on 16 vCPUs (AMD EPYC, Intel Xeon).", "rev-vdW-DF2 test for spin in VASP, 5 runs (56 atoms): 872 to 6,275 s each on 16 vCPUs (AMD EPYC, Intel Xeon)."]}